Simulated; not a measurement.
{"formula": "Ag2BeGeO4", "space_group": "I-4", "property": "effective masses", "method": {"name": "r²SCAN without spin–orbit coupling or phonons, as the bare bands' conductivity masses, averaged over each edge's carriers at 300 K", "program": "The DFT code and BoltzTraP2 26.3.1"}, "notes": ["A carrier's mass is the harmonic mean over directions.", "The distance to the next band is the least at one k-point, among the states within 0.1 eV of the edge.", "Coordinates of k are in the reciprocal axes of the conventional cell.", "The remaining notes are on the crystal's structure and ground state.", "r²SCAN puts Cu's and Ag's filled d levels too high, so such a compound's gap is typically 0.8 to 1.5 eV too narrow, and can close."], "caution": "Some of these results are doubtful; see the notes after them.", "values": {"electron_mass_mₑ": 0.34, "electron_masses_by_direction_mₑ": {"in the ab plane": 0.33, "along c": 0.36}, "electron_density_of_states_mass_mₑ": 0.33, "effective_density_of_conduction_states_at_300_K_per_cm3": 4.8e+18, "conduction_bottom_at": "Γ", "distance_to_the_next_conduction_band_eV": 4.97, "hole_mass_mₑ": 3.5, "hole_masses_by_direction_mₑ": {"in the ab plane": 2.4, "along c": 35}, "hole_density_of_states_mass_mₑ": 14, "effective_density_of_valence_states_at_300_K_per_cm3": 1.3e+21, "valence_top_at": "zone-boundary point k = (0.5, 0, 0.5)", "distance_to_the_next_valence_band_eV": 0.08}, "structure": {"cell": {"a": 4.955, "c": 7.67}, "sites": [["Ag", "2a", 0, 0, 0], ["Ag", "2c", 0, 0.5, 0.25], ["Be", "2b", 0, 0, 0.5], ["Ge", "2d", 0, 0.5, 0.75], ["O", "8g", 0.134, 0.2408, 0.6194]], "relaxed_in": "r²SCAN", "starting_structure": "a calculated one from the Alexandria database"}, "ground_state": {"method": "r²SCAN", "program": "dft", "energy_above_hull_meV_per_atom": 19, "magnetic_order": "none"}, "notes_on_the_results": {"notes": ["The gap of these bands, 1.04 eV, is well under HSE06's with spin–orbit coupling, 2.16, so their edges may be other states than the real ones, or have other shapes."], "on_the_method": {"known_error": "We have no test on bands as narrow as its holes', whose masses depend strongly on the functional, and whose real carriers often hop as small polarons."}}, "run_times": {"this_property": ["r²SCAN single point with band energies, 4 runs (8 atoms, 5×5×5 k-mesh): from 4 s (bands at 1 k-point) to 18 s (bands at 299 k-points) on 4 vCPUs (AMD EPYC), summing to 42 s.", "r²SCAN single point with band energies, 2 runs (8 atoms, 5×5×5 k-mesh, bands at 320 k-points): 5 s each on 16 vCPUs (AMD EPYC).", "BoltzTraP2, band interpolation and Boltzmann transport (8 atoms, 3 bands, 604 irreducible k-points): 8 s on 4 vCPUs (AMD EPYC).", "Together these used 6.0 vCPU-minutes."]}}